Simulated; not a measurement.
{"formula": "FrGdS4", "space_group": "P4/nbm", "property": "refractive index and optical absorption", "method": {"name": "r²SCAN+rVV10 by independent particles, moved to HSE06's gap, without excitons, local fields, phonons or spin–orbit coupling", "program": "dft", "known_error": "We have no test on magnets, and in our tests on 54 other crystals with direct gaps over 1.2 eV, it missed the refractive index measured below the gap by 3% on average."}, "notes": ["The onsets share the error of HSE06's gap. In our tests on 150 semiconductors to which it gave 1 to 4 eV, HSE06 missed the measured gap by 0.3 eV on average, and was up to about 1 eV too narrow in ionic ones.", "The remaining notes are on the crystal's structure and ground state.", "Nearly all the compounds of Fr from which the hull is built are copies of like elements' compounds, so a missing competing phase is likelier than usual.", "The gap in r²SCAN+rVV10 is typically 20 to 30% too narrow, by our tests.", "r²SCAN+rVV10 can choose the wrong magnetic order, or give one to a crystal that really has none."], "structure": {"origin_choice": 2, "cell": {"a": 5.989, "c": 8.753}, "sites": [["Fr", "2a", 0.25, 0.25, 0], ["Gd", "2b", 0.25, 0.25, 0.5], ["S", "8m", 0.1258, 0.8742, 0.3142]], "relaxed_in": "r²SCAN+rVV10", "starting_structure": "a guess, made by putting other elements into another crystal's structure, with its cell estimated from like compounds, by learned potentials and a fit to DFT's volumes"}, "values": {"refractive_index_at_long_wavelengths": 2.35, "electronic_permittivity": 5.52, "refractive_index_at_589_nm": 2.48, "refractive_index_at_589_nm_by_polarisation": {"across c": 2.59, "along c": 2.26}, "birefringence_at_long_wavelengths": 0.268, "birefringence_at_589_nm": 0.321, "abbe_number": null, "onset_of_direct_absorption_at_1_per_μm_eV": 2.88, "onset_above_band_gap_eV": 0.81, "onset_of_direct_absorption_at_10_per_μm_eV": 3.4, "direct_absorption_at_589_nm_per_μm": 0, "efficiency_of_an_ideal_solar_cell_0.5_μm_thick_by_direct_absorption_percent": 4.6}, "ground_state": {"method": "r²SCAN+rVV10", "program": "dft", "energy_above_hull_meV_per_atom": 8, "magnetic_order": "antiferromagnetic"}, "notes_on_the_results": {"notes": ["Every transition is moved up by 0.57 eV, which makes the least direct gap 2.10 eV, as in HSE06. The band gap in HSE06 is 2.07 eV, and without phonons nothing is absorbed between the two.", "The transition across r²SCAN+rVV10's least direct gap, at Γ, is forbidden or nearly so: its Kane energy 2|p|²/m is under 0.01 eV. The first transition at that point whose mean Kane energy is 1 eV or more lies 2.51 eV higher.", "Direct absorption that is under 1 per μm, but can still matter in a thick piece, begins at the least direct gap of 2.10 eV.", "Some polarisation reaches 1 per μm at 2.85 eV, and at 3.05 eV all of them do, a spread of 0.21 eV. By axis, it is first reached at 2.85 eV across c and 3.05 eV along c.", "Up to 9 eV, the mean ε₂, smoothed by 0.1 eV, has peaks of 8.8 at 5.8 eV and 6.6 at 7.8 eV.", "The mean index rises by 0.1258 from 656 to 486 nm, for an Abbe number of 11.8, which doesn't count, since the crystal absorbs at or near those wavelengths.", "Sunlight (AM1.5G) offers 13.1 mA/cm² above the band gap of 2.07 eV, of which a film 500 nm thick on a mirror, with no reflection at its front, absorbs 2.9. With only the radiative loss of a perfect absorber with that gap, a film's efficiency would be 4.6%.", "In a magnet one shift for all transitions is crude, and those within an ion's own shell, which colour many such crystals, are missing. Local fields, which are strong in a molecule or a molecular ion, would lower the index most along its bonds, and can halve the birefringence. r²SCAN+rVV10 misplaces the f levels of Gd, so the transitions from or to them are unreliable."]}, "run_times": {"this_property": ["HSE06 single point with band energies (12 atoms, 32 k-points, bands at 1 k-point, spin-polarised): 48 s on 32 vCPUs (Intel Xeon).", "r²SCAN+rVV10 single point with independent-particle optics, 2 runs (12 atoms, 150 k-points, spin-polarised): 51 s (1 k-point for the optics, 46 empty bands) and 5.4 min (81 empty bands, k·p interpolation between the k-points) on 16 vCPUs (Intel Xeon).", "Together these used 2.1 vCPU-hours."]}}